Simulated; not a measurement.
{"formula": "Mg3PtAl3Si2", "space_group": "P-62m", "property": "electric field gradients and quadrupole couplings", "method": {"name": "r²SCAN", "program": "dft", "known_error": "These runs use's own PAW data, which differ from the ground state's."}, "notes": ["The gradients are for atoms at rest. Vzz is the tensor's principal value of largest size. A coupling is the size of eQVzz/h, for the isotope's tabulated quadrupole moment Q (Stone, IAEA, INDC(NDS)-0833, 2021).", "Spin–orbit coupling is left out, which can move the gradients at and beside Pt. In our tests it moved some heavy elements' by next to nothing, and Bi's in Bi₂Se₃ by over half.", "We haven't compared a gradient at Pt with measurement, so the known error doesn't cover it."], "caution": "Some of these results are doubtful; see the notes after them.", "values": {"sites": {"Mg": {"Vzz_1e21_V_per_m2": -0.82, "asymmetry": 0.14, "isotope": "25Mg", "quadrupole_coupling_size_MHz": 3.93, "highest_NQR_line_MHz": 1.17}, "Pt": {"Vzz_1e21_V_per_m2": 10.7, "asymmetry": 0.0, "Vzz_axis": "along c"}, "Al": {"Vzz_1e21_V_per_m2": 1.07, "asymmetry": 0.44, "isotope": "27Al", "quadrupole_coupling_size_MHz": 3.8, "highest_NQR_line_MHz": 1.1}, "Si": {"Vzz_1e21_V_per_m2": -0.41, "asymmetry": 0.0}}}, "structure": {"cell": {"a": 6.689, "c": 3.978}, "sites": [["Mg", "3f", 0.405, 0, 0], ["Pt", "1a", 0, 0, 0], ["Al", "3g", 0.7525, 0, 0.5], ["Si", "2d", "1/3", "2/3", 0.5]], "relaxed_in": "r²SCAN", "starting_structure": "a calculated one from the Alexandria database"}, "ground_state": {"method": "r²SCAN", "program": "dft", "energy_above_hull_meV_per_atom": 0, "magnetic_order": "none"}, "notes_on_the_results": {"notes": ["At Pt, a coarser mesh of k-points changes the gradient by 7%.", "By Löwdin's projections in the DFT code, Pt's d orbitals hold 9.13 electrons, and dxy + dx²−y² − (dxz + dyz)/2 − dz² is +0.12, with z along the axis of Vzz. These counts move charge from anions to cations, so they compare only between sites with like neighbours, and to about 0.03 electron. A positive imbalance makes Vzz more positive, but uneven p orbitals, which aren't counted, often outweigh it.", "The gradient at Pt is what is left of large parts that cancel.", "At Mg, Al and Si, a coarser mesh of k-points may change the gradient by up to a quarter, or by 0.04 × 10²¹ V/m² where it is small."]}, "run_times": {"this_property": ["r²SCAN single point with electric field gradients (9 atoms, 3,024 k-points): 57 s on 4 vCPUs (Intel Xeon).", "r²SCAN single point with electric field gradients on a coarser k-mesh as a check (9 atoms, 1,600 k-points): 28 s on 4 vCPUs (Intel Xeon).", "r²SCAN single point (9 atoms, 832 k-points): 25 s on 4 vCPUs (AMD EPYC).", "Together these used 7.3 vCPU-minutes."]}}